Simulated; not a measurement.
{"formula": "C8H18N8O4S2", "space_group": "P2_1/c", "property": "relaxed structure and formation energy", "method": {"name": "r²SCAN+rVV10", "program": "dft", "known_error": "On molecular and organic crystals with hydrogen in our tests, none with a Hubbard U, it put 14 formation energies 0.1 eV per atom below their measured enthalpies, and made volumes 5% too small, on average. Its competing phases and elements may have used any of our builds. Put on one zero, their energies agreed within 0.13 meV per atom in nine of ten, but about one magnetic run in fifty ended in another state."}, "notes": ["The hull is built from a list of measured and predicted phases of these elements, in the same method. Most of those were relaxed by a learned potential and then loosely by DFT, which in a few left the potential's cell as it was.", "The formation energy leaves out zero-point energy, which matters with so much hydrogen, and in our tests those of compounds rich in N–H bonds lay 0.06 to 0.19 eV per atom below their measured enthalpies.", "The cohesive energy is relative to free atoms, and not to free molecules.", "An organic compound can lie far above the hull and still keep, since its bonds change only over high barriers.", "The groups are judged by their atoms' distances, and leave out bonds to metals.", "A label such as C1 counts that element's sites, in the structure's order.", "The formation energy is relative to graphite, H₂ molecules, O₂ molecules, N₂ molecules and orthorhombic S₈.", "Our list of phases has no other structure of this formula, so none was compared.", "In a crystal of molecules, the gap in r²SCAN+rVV10 was typically 35 to 45% narrower than by G₀W₀ in our tests."], "values": {"formation_energy_eV_per_atom": -0.417, "energy_above_hull_meV_per_atom": 70, "cohesive_energy_eV_per_atom": 4.41, "band_gap_eV": 3.61, "gap_is_direct": false, "least_direct_gap_eV": 3.68, "density_g_per_cm3": 1.59, "volume_Å3_per_atom": 9.26, "magnetic_order": "none", "covalent_groups_of_non_metals_per_formula_unit": {"C4H4O4": 1, "C2H7N4S": 2}, "dimensions_of_bonding": 0, "is_polar": false, "nearest_neighbours_Å": {"H–N": 1.02, "C–H": 1.09, "C–O": 1.25, "C–N": 1.32, "C–S": 1.68}, "neighbours": {"C1": "2 H at 1.09 Å (106° apart) and 2 C at 1.51 Å (C–C–C 115°)", "C2": "2 O at 1.25 and 1.27 Å (123° apart) and 1 C at 1.51 Å", "C3": "3 N (2 at 1.32 and 1 at 1.37 Å)", "C4": "2 N at 1.33 and 1.38 Å (112° apart) and 1 S at 1.68 Å", "H1 and H3": "1 C at 1.09 Å", "H2 and H6": "1 N at 1.02 to 1.03 Å, facing 1 O at 1.83 to 1.85 Å (N–H···O 153 to 170°)", "H4 and H5": "1 N at 1.04 Å, facing 1 O at 1.67 to 1.70 Å (N–H···O 162 to 172°)", "H7": "1 N at 1.02 Å, facing 1 O at 2.07 Å (N–H···O 144°)", "H8": "1 N at 1.02 Å, facing 1 S at 2.25 Å (N–H···S 133°)", "H9": "1 N at 1.02 Å, facing 1 S at 2.35 Å (N–H···S 166°)", "O1 and O2": "1 C at 1.25 to 1.27 Å", "N1, N3 and N4": "2 H at 1.02 to 1.04 Å (116 to 123° apart) and 1 C at 1.32 to 1.33 Å", "N2": "1 H at 1.04 Å and 2 C at 1.37 and 1.38 Å (C–N–C 131°)", "S": "1 C at 1.68 Å"}, "lowest_mixture_of_other_formulas": [{"formula": "NH4CH2O2N", "space_group": "Ibam", "share_of_atoms": 0.55, "formation_energy_eV_per_atom": -0.731, "structure_is_from": "the Materials Project"}, {"formula": "C3H6N6", "space_group": "P2_1/c", "share_of_atoms": 0.175, "formation_energy_eV_per_atom": -0.23}, {"formula": "(NH4)2S5", "space_group": "P2_1/c", "share_of_atoms": 0.15, "formation_energy_eV_per_atom": -0.3, "structure_is_from": "the Materials Project"}, {"formula": "C", "share_of_atoms": 0.115}, {"formula": "N2", "space_group": "P4_2/mnm", "share_of_atoms": 0.01, "formation_energy_eV_per_atom": -0.047, "structure_is_from": "the Materials Project"}], "energy_above_that_mixture_meV_per_atom": 70}, "structure": {"cell": {"a": 13.257, "b": 5.18, "c": 11.373, "beta": 108.39}, "sites": [["C", "4e", 0.053, 0.0487, 0.4971], ["C", "4e", 0.095, 0.2162, 0.0763], ["C", "4e", 0.232, 0.6306, 0.3028], ["C", "4e", 0.3561, 0.2133, 0.9175], ["H", "4e", 0.048, 0.098, 0.4018], ["H", "4e", 0.0885, 0.6556, 0.3367], ["H", "4e", 0.1137, 0.6022, 0.0255], ["H", "4e", 0.1068, 0.6222, 0.7297], ["H", "4e", 0.2203, 0.0898, 0.9461], ["H", "4e", 0.2598, 0.6243, 0.6788], ["H", "4e", 0.3098, 0.1501, 0.5602], ["H", "4e", 0.3649, 0.6544, 0.2544], ["H", "4e", 0.4269, 0.0144, 0.5472], ["O", "4e", 0.0423, 0.119, 0.1394], ["O", "4e", 0.1845, 0.1279, 0.0756], ["N", "4e", 0.1371, 0.726, 0.2903], ["N", "4e", 0.2662, 0.0623, 0.8879], ["N", "4e", 0.2894, 0.7208, 0.2357], ["N", "4e", 0.3616, 0.1277, 0.5112], ["S", "4e", 0.4477, 0.2081, 0.8435]], "relaxed_in": "r²SCAN+rVV10", "before_relaxation": {"source": "a measured one from the Crystallography Open Database", "space_group": "P2_1/c", "cell": {"a": 13.129, "b": 5.19, "c": 11.809, "beta": 108.34}, "sites": [["C", "4e", 0.053, 0.0524, 0.498], ["C", "4e", 0.0953, 0.2163, 0.0758], ["C", "4e", 0.2322, 0.6387, 0.3039], ["C", "4e", 0.3566, 0.2016, 0.9186], ["H", "4e", 0.0456, 0.0981, 0.4161], ["H", "4e", 0.0971, 0.685, 0.3323], ["H", "4e", 0.1061, 0.584, 0.0213], ["H", "4e", 0.1113, 0.638, 0.7378], ["H", "4e", 0.2255, 0.071, 0.933], ["H", "4e", 0.2612, 0.651, 0.687], ["H", "4e", 0.3154, 0.17, 0.548], ["H", "4e", 0.3513, 0.657, 0.2542], ["H", "4e", 0.4153, 0.057, 0.5376], ["O", "4e", 0.0447, 0.1306, 0.1408], ["O", "4e", 0.1828, 0.1183, 0.072], ["N", "4e", 0.1377, 0.7371, 0.2911], ["N", "4e", 0.2664, 0.0492, 0.8884], ["N", "4e", 0.2899, 0.7207, 0.2388], ["N", "4e", 0.362, 0.1489, 0.5103], ["S", "4e", 0.4483, 0.2068, 0.847]]}}, "measured": ["Measured at 295 K: a = 13.129 Å, b = 5.190 Å, c = 11.809 Å and β = 108.34° (Janczak, Crystal Growth & Design, 2015; COD 4516444). The relaxed volume is 3.0% smaller. In the measured cell, the relaxed fractional coordinates put every atom but H within 0.12 Å of its measured place, and every H within 0.28 Å. A measured place of H is often rough, above all where it was found with X-rays, which hardly see H and put it too near the atom that it is bonded to."], "notes_on_the_results": {"notes": ["DFT reaches this structure both by itself and after a learned potential has taken the relaxation's first steps. No distortion of lower symmetry was looked for, except any that an order of spins or orbitals brings, so the crystal may be unstable against one.", "The strongest bonds, judged by their lengths, form separate C₂H₇N₄S and C₄H₄O₄ groups, and the shortest contact between those is H–O at 1.67 Å. Between atoms other than H it is O–N at 2.70 Å.", "No moments survive from a start with parallel spins.", "The band gap is indirect, from the zone-boundary point k = (0.5, 0, 0) to a point near k = (0, 0.44, 0). The least direct gap lies at the zone-boundary point k = (0.5, 0, 0). Here k is in the reciprocal axes of the conventional cell."]}, "run_times": {"relaxation_and_ground_state": ["The learned potential PET-MAD, first guess at the structure, which DFT may not use (80 atoms): 39 s on 4 vCPUs (Intel Xeon).", "r²SCAN+rVV10 single point, 2 runs (80 atoms, 16 k-points, spin-polarised): 25 to 26 s each on 16 vCPUs (Intel Xeon).", "r²SCAN+rVV10 relaxation, 5 runs (80 atoms): from 11 s (16 k-points, 2 steps) to 60 s (16 k-points, 14 steps) on 16 vCPUs, summing to 2.3 min.", "r²SCAN+rVV10 single point with band energies, 3 runs (80 atoms, 16 k-points): from 13 s (bands at 9 k-points) to 19 s (bands at 44 k-points) on 16 vCPUs (AMD EPYC), summing to 50 s.", "Together these used 67 vCPU-minutes."]}}